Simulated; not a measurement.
{"formula": "InTe", "space_group": "Fm-3m", "property": "formation and cohesive energy", "units": {"formation energy": "eV per atom", "cohesive energy": "eV per atom"}, "notes": ["The measured volume is a single paper's, mostly at room temperature, and other papers' can differ from it by 1 or 2%.", "These energies are for 0 K, without zero-point motion, and without spin–orbit coupling unless their method names it.", "The starting structure is a measured one from the Crystallography Open Database, with 2 atoms in the primitive cell.", "A method without structure_from relaxed the crystal itself. Its time sums all of its runs on this crystal, with any search of magnetic orders. A method with structure_from starts from that ground state, whose runs its time leaves out, and so does one with relaxed_again_from, which then relaxes the crystal by its own method. Runs on elements and free atoms, which many crystals share, are mostly left out too. Machines differ, so like runs' times can differ severalfold. K-points are counted before symmetry."], "calculated": {"the local density approximation": [{"method": "LDA", "program": "our DFT code", "notes": ["Its PAW files were made for PBE, and in tests two programs' LDA formation energies typically differed by 0.01 eV per atom, and by 0.02 in oxides."], "values": {"formation energy": -0.289}, "volume_above_measured_percent": -3.0, "vCPU_hours": 0.034, "longest_run": "Our DFT code, LDA relaxation (2 atoms, 16×16×16 k-mesh, 4 steps): 11 s on 4 vCPUs (AMD EPYC)"}], "GGAs": [{"method": "AM05", "program": "VASP 6.6.1", "values": {"formation energy": -0.277}, "volume_above_measured_percent": 0.5}, {"method": "BLYP", "program": "our DFT code", "values": {"formation energy": -0.311}, "volume_above_measured_percent": 17.2, "vCPU_hours": 0.04, "longest_run": "Our DFT code, BLYP relaxation (2 atoms, 12×12×12 k-mesh, spin-polarised, 5 steps): 8 s on 4 vCPUs (Intel Xeon)"}, {"method": "PBE", "program": "our DFT code", "values": {"formation energy": -0.293}, "volume_above_measured_percent": 6.4, "vCPU_hours": 0.043, "longest_run": "Our DFT code, PBE relaxation (2 atoms, 12×12×12 k-mesh, spin-polarised, 4 steps): 9 s on 4 vCPUs (Intel Xeon)"}, {"method": "PBEsol", "program": "our DFT code", "values": {"formation energy": -0.285}, "volume_above_measured_percent": 0.0, "vCPU_hours": 0.042, "longest_run": "Our DFT code, PBEsol relaxation (2 atoms, 12×12×12 k-mesh, spin-polarised, 5 steps): 11 s on 4 vCPUs (AMD EPYC)"}, {"method": "revPBE", "program": "our DFT code", "values": {"formation energy": -0.291}, "volume_above_measured_percent": 9.5, "vCPU_hours": 0.041, "longest_run": "Our DFT code, revPBE relaxation (2 atoms, 12×12×12 k-mesh, spin-polarised, 5 steps): 11 s on 4 vCPUs (AMD EPYC)"}, {"method": "RPBE", "program": "our DFT code", "values": {"formation energy": -0.278}, "volume_above_measured_percent": 10.8, "vCPU_hours": 0.044, "longest_run": "Our DFT code, RPBE relaxation (2 atoms, 12×12×12 k-mesh, spin-polarised, 5 steps): 9 s on 4 vCPUs (Intel Xeon)"}], "GGAs with dispersion forces": [{"method": "BEEF-vdW", "program": "VASP 6.6.1", "values": {"formation energy": -0.292}, "volume_above_measured_percent": 10.4}, {"method": "optB86b-vdW", "program": "VASP 6.6.1", "values": {"formation energy": -0.3}, "volume_above_measured_percent": 3.4}, {"method": "optB88-vdW", "program": "VASP 6.6.1", "values": {"formation energy": -0.314}, "volume_above_measured_percent": 6.3}, {"method": "PBE+D3", "program": "our DFT code", "values": {"formation energy": -0.292}, "volume_above_measured_percent": 1.3, "vCPU_hours": 0.042, "longest_run": "Our DFT code, PBE+D3 relaxation (2 atoms, 12×12×12 k-mesh, spin-polarised, 4 steps): 8 s on 4 vCPUs (AMD EPYC)"}, {"method": "rev-vdW-DF2", "program": "VASP 6.6.1", "values": {"formation energy": -0.3}, "volume_above_measured_percent": 4.0}, {"method": "revPBE+D3", "program": "our DFT code", "values": {"formation energy": -0.29}, "volume_above_measured_percent": -0.3, "vCPU_hours": 0.038, "longest_run": "Our DFT code, revPBE+D3 relaxation (2 atoms, 12×12×12 k-mesh, spin-polarised, 4 steps): 8 s on 4 vCPUs (AMD EPYC)"}, {"method": "rVV10", "program": "VASP 6.6.1", "values": {"formation energy": -0.293}, "volume_above_measured_percent": 9.5}, {"method": "vdW-DF-cx", "program": "VASP 6.6.1", "values": {"formation energy": -0.29}, "volume_above_measured_percent": 1.2}, {"method": "vdW-DF2", "program": "VASP 6.6.1", "values": {"formation energy": -0.318}, "volume_above_measured_percent": 21.8}, {"method": "vdW-DF3-opt2", "program": "VASP 6.6.1", "values": {"formation energy": -0.299}, "volume_above_measured_percent": 3.3}], "meta-GGAs": [{"method": "LAK", "program": "VASP 6.6.1", "values": {"formation energy": -0.357}, "volume_above_measured_percent": 11.7}, {"method": "MS2", "program": "VASP 6.6.1", "values": {"formation energy": -0.282}, "volume_above_measured_percent": -0.1}, {"method": "revTPSS", "program": "VASP 6.6.1", "notes": ["In our tests this functional took one or more elements, which it isn't run on, to energies that seem too low by over 0.1 eV per atom. A compound could do the same."], "values": {"formation energy": -0.27}, "volume_above_measured_percent": 1.0}, {"method": "r²SCAN", "program": "our DFT code", "values": {"formation energy": -0.389, "cohesive energy": 2.72}, "volume_above_measured_percent": 3.5, "vCPU_hours": 0.05, "longest_run": "Our DFT code, r²SCAN relaxation (2 atoms, 12×12×12 k-mesh, spin-polarised, 4 steps): 10 s on 4 vCPUs (Intel Xeon)"}, {"method": "r²SCAN+D3", "program": "our DFT code", "values": {"formation energy": -0.393}, "volume_above_measured_percent": 1.4, "vCPU_hours": 0.05, "longest_run": "Our DFT code, r²SCAN+D3 relaxation (2 atoms, 12×12×12 k-mesh, spin-polarised, 5 steps): 10 s on 4 vCPUs (AMD EPYC)"}, {"method": "r²SCAN+D4", "program": "our DFT code", "values": {"formation energy": -0.393}, "volume_above_measured_percent": 2.0, "vCPU_hours": 0.044, "longest_run": "Our DFT code, r²SCAN+D4 relaxation (2 atoms, 12×12×12 k-mesh, spin-polarised, 4 steps): 10 s on 4 vCPUs (AMD EPYC)"}, {"method": "r²SCAN+rVV10", "program": "our DFT code", "values": {"formation energy": -0.39, "cohesive energy": 2.97}, "volume_above_measured_percent": 1.5, "vCPU_hours": 0.092, "longest_run": "Our DFT code, r²SCAN+rVV10 relaxation (2 atoms, 15×15×15 k-mesh, 4 steps): 20 s on 4 vCPUs (Intel Xeon)"}, {"method": "SCAN", "program": "VASP 6.6.1", "values": {"formation energy": -0.325}, "volume_above_measured_percent": 2.1}, {"method": "r²SCAN+rVV10, corrected for spin–orbit coupling", "program": "our DFT code", "structure_from": "r²SCAN+rVV10", "spin_orbit_shift_from": {"formation energy": "r²SCAN+rVV10+SOC in our DFT code"}, "values": {"formation energy": -0.385}, "vCPU_hours": 0.019, "longest_run": "Our DFT code, r²SCAN+rVV10+SOC single point with density of states (2 atoms, 13×13×13 k-mesh): 17 s on 4 vCPUs (Intel Xeon)"}, {"method": "r²SCAN, corrected for spin–orbit coupling", "program": "our DFT code", "structure_from": "r²SCAN", "spin_orbit_shift_from": {"formation energy": "r²SCAN+SOC in our DFT code"}, "values": {"formation energy": -0.384}, "vCPU_hours": 0.016, "longest_run": "Our DFT code, r²SCAN+SOC single point with density of states (2 atoms, 13×13×13 k-mesh): 14 s on 4 vCPUs (Intel Xeon)"}], "hybrid functionals": [{"method": "B3LYP", "program": "our DFT code", "values": {"formation energy": -0.329}, "volume_above_measured_percent": 11.6, "vCPU_hours": 0.43, "longest_run": "Our DFT code, B3LYP relaxation (2 atoms, 9×9×9 k-mesh, 4 steps): 86 s on 16 vCPUs (Intel Xeon)"}, {"method": "HSE06", "program": "our DFT code", "values": {"formation energy": -0.344}, "volume_above_measured_percent": 3.0, "vCPU_hours": 0.39, "longest_run": "Our DFT code, HSE06 relaxation (2 atoms, 9×9×9 k-mesh, 3 steps): 74 s on 16 vCPUs (Intel Xeon)"}, {"method": "HSE06+D3", "program": "our DFT code", "values": {"formation energy": -0.353}, "volume_above_measured_percent": -2.7, "vCPU_hours": 0.53, "longest_run": "Our DFT code, HSE06+D3 relaxation (2 atoms, 9×9×9 k-mesh, 4 steps): 1.7 min on 16 vCPUs (AMD EPYC)"}, {"method": "HSEsol", "program": "our DFT code", "values": {"formation energy": -0.346}, "volume_above_measured_percent": -0.6, "vCPU_hours": 0.35, "longest_run": "Our DFT code, HSEsol relaxation (2 atoms, 9×9×9 k-mesh, 4 steps): 67 s on 16 vCPUs (Intel Xeon)"}, {"method": "PBE0", "program": "our DFT code", "values": {"formation energy": -0.338}, "volume_above_measured_percent": 2.8, "vCPU_hours": 0.34, "longest_run": "Our DFT code, PBE0 relaxation (2 atoms, 9×9×9 k-mesh, 3 steps): 64 s on 16 vCPUs (Intel Xeon)"}, {"method": "r²SCAN0", "program": "our DFT code", "values": {"formation energy": -0.396}, "volume_above_measured_percent": 2.0, "vCPU_hours": 0.73, "longest_run": "Our DFT code, r²SCAN0 relaxation (2 atoms, 9×9×9 k-mesh, 4 steps): 2.5 min on 16 vCPUs (AMD EPYC)"}, {"method": "r²SCANh", "program": "our DFT code", "values": {"formation energy": -0.395}, "volume_above_measured_percent": 3.0, "vCPU_hours": 0.38, "longest_run": "Our DFT code, r²SCANh relaxation (2 atoms, 9×9×9 k-mesh, 3 steps): 74 s on 16 vCPUs (Intel Xeon)"}, {"method": "HSE06, corrected for spin–orbit coupling", "program": "our DFT code", "structure_from": "HSE06", "spin_orbit_shift_from": {"formation energy": "r²SCAN+SOC in our DFT code"}, "values": {"formation energy": -0.338}, "vCPU_hours": 0.012, "longest_run": "Our DFT code, r²SCAN+SOC single point with density of states (2 atoms, 13×13×13 k-mesh): 11 s on 4 vCPUs (AMD EPYC)"}]}, "without_a_value": [{"methods": ["r²SCAN-L in VASP"], "why": "Our set-up doesn't run it."}, {"methods": ["OFR2 in VASP"], "why": "Our set-up doesn't run it."}], "notes_on_the_results": {"notes_on_several_methods": [{"methods": ["PBE+D3", "revPBE+D3", "rVV10", "r²SCAN+D3", "r²SCAN+D4", "HSE06+D3"], "note": "Its formation energy is from fcc In (space group Fm-3m, not its usual form) and trigonal Te (space group P3_121)."}]}}